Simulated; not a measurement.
{"formula": "MgNi4Zn8", "space_group": "I4/mmm", "property": "electric field gradients and quadrupole couplings", "method": {"name": "r²SCAN", "program": "our DFT code", "known_error": "In our tests on 74 crystals, 83 quadrupole couplings of various elements lay typically 10% from the measured ones, and within 25% four times in five, though small ones can be far off."}, "notes": ["The gradients are for atoms at rest. Vzz is the tensor's principal value of largest size. A coupling is the size of eQVzz/h, for the isotope's tabulated quadrupole moment Q (Stone, IAEA, INDC(NDS)-0833, 2021). A site's number counts its element's sites in the structure's order.", "The gradient at Ni is less sure than the known error says. In our repeats of gradients over 0.3 × 10²¹ V/m² that passed our other checks, our DFT code's and VASP's sizes differed by over a quarter at 17 of 48 sites of Ni and 12 of 44 of Ir, against 4% of all others."], "caution": "Some of these results are doubtful; see the notes after them.", "structure": {"cell": {"a": 8.324, "c": 5.019}, "sites": [["Mg", "2a", 0, 0, 0], ["Ni", "8f", 0.25, 0.25, 0.25], ["Zn", "8i", 0.3311, 0, 0], ["Zn", "8j", 0.2763, 0.5, 0]], "relaxed_in": "r²SCAN", "starting_structure": "a calculated one from the Alexandria database"}, "values": {"sites": {"Mg": {"Vzz_1e21_V_per_m2": 0.78, "asymmetry": 0.0, "isotope": "25Mg", "quadrupole_coupling_size_MHz": 3.78, "highest_NQR_line_MHz": 1.13}, "Ni": {"Vzz_1e21_V_per_m2": -3.12, "asymmetry": 0.21, "isotope": "61Ni", "quadrupole_coupling_size_MHz": 12.2, "highest_NQR_line_MHz": 6.17}, "Zn1": {"Vzz_1e21_V_per_m2": -6.8, "asymmetry": 0.8, "Vzz_axis": "at right angles to c", "isotope": "67Zn", "quadrupole_coupling_size_MHz": 20.1, "highest_NQR_line_MHz": 5.48}, "Zn2": {"Vzz_1e21_V_per_m2": -8.02, "asymmetry": 0.67, "Vzz_axis": "at right angles to c", "isotope": "67Zn", "quadrupole_coupling_size_MHz": 23.7, "highest_NQR_line_MHz": 6.61}}}, "ground_state": {"method": "r²SCAN", "program": "our DFT code", "energy_above_hull_meV_per_atom": 16, "magnetic_order": "none"}, "notes_on_the_results": {"notes": ["At Mg and Ni, a coarser mesh of k-points may change the gradient by up to a quarter, or by 0.04 × 10²¹ V/m² where it is small.", "Where the asymmetry is near 1, Vzz's sign and axis say little."]}, "run_times": {"this_property": ["Our DFT code, r²SCAN single point with electric field gradients (13 atoms, 1,215 k-points): 15 s on 16 vCPUs (AMD EPYC).", "Our DFT code, r²SCAN single point with electric field gradients (13 atoms, 500 k-points): 27 s on 4 vCPUs (AMD EPYC).", "Together these used 5.8 vCPU-minutes."]}}